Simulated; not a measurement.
{"formula": "Cs5Nb2S4Cl9", "space_group": "Immm", "property": "point defect", "of": {"defect": "O on Cl's site", "site": ["Cl", "8l", 0, 0.254, 0.1295]}, "method": {"name": "HSE06 supercell at one k-point, with the atoms held where r²SCAN+rVV10 left them after a search in PBEsol, and corrected for its size", "program": "VASP 6.6.1, with our DFT code for the band gap and the permittivities, and pydefect 0.10.1 for the correction"}, "notes": ["Only the nearest neighbours are listed, so longer bonds may be left out.", "The remaining notes are on the crystal's structure and ground state.", "The gap in r²SCAN+rVV10 is typically 20 to 30% too narrow, by our tests."], "caution": "Some of these results are doubtful; see the notes after them.", "values": {"host_band_gap_eV": 2.69, "stable_charges": [0, -1], "transition_levels": [{"charges": "0/-1", "above_valence_band_eV": 1.04, "below_conduction_band_eV": 1.64}]}, "structure": {"cell": {"a": 7.167, "b": 10.336, "c": 16.25}, "sites": [["Cs", "2a", 0, 0, 0], ["Cs", "8l", 0, 0.2798, 0.3369], ["Nb", "4j", 0.5, 0, 0.4106], ["S", "8n", 0.2475, 0.4029, 0], ["Cl", "2b", 0, 0.5, 0.5], ["Cl", "8l", 0, 0.254, 0.1295], ["Cl", "8m", 0.2596, 0, 0.2962]], "relaxed_in": "r²SCAN+rVV10", "starting_structure": "a calculated one from the Materials Project"}, "ground_state": {"method": "r²SCAN+rVV10", "program": "our DFT code", "energy_above_hull_meV_per_atom": 0, "magnetic_order": "none"}, "notes_on_the_results": {"notes": ["Charges from +1 to −1 were calculated, in a supercell of 60 atoms whose images lie 10.3 Å apart. There, at one mean-value k-point, away from Γ, VASP relaxed eleven defect structures with PBEsol, and then, with r²SCAN+rVV10, the best at each charge that the defect held. A relaxation stops, often at its first step in the second functional, once it is predicted to gain under 4 meV more in the first or 8 meV in the second, and that gain is counted. One that runs out of steps may have up to 50 meV left. The size correction (after Kumagai and Oba) uses a static permittivity of 5.6 to 6.2 by axis. Of three sites it is on the one that is lowest at a charge of −1, by 0.44 and 2.99 eV in PBEsol. Its other charges were started only there, and on another site its levels may differ.", "VASP then ran HSE06 on three of the defect's structures and on the perfect cell, with the atoms held. Those are the states that were stable in r²SCAN or might become so, and the hybrid hasn't tested any other charge. The valence-band top is the perfect cell's highest level, moved by r²SCAN's step from its k-point to the true top, and the gap of 2.7 eV is HSE06's by our DFT code.", "As the Fermi level rises through the gap, the defect's charge goes from 0 to −1. (0/−1) lies 1.04 eV above the valence-band top and 1.64 eV below the conduction-band bottom. No positive state was found to be stable in the gap (though the crossing (+1/0) lies only 0.01 eV inside the valence band).", "Counting from the valence-band top, the study from r²SCAN+rVV10's energies, in the same gap, has (+1/0) at 0.20 eV; (0/−1) at 1.12 eV.", "At a charge of −1, it has 1 Nb at 1.82 Å and 2 S at 3.10 Å, where Cl had 1 Nb at 2.62 Å and 2 S at 3.15 Å. At a charge of 0, with one unpaired electron and 89% of the atoms' spin on two Nb, it has 1 Nb at 1.80 Å and 2 S at 3.11 Å, where Cl had 1 Nb at 2.62 Å and 2 S at 3.15 Å, and lies 0.3 Å off the site.", "At a charge of 0, HSE06 leaves a force of 0.9 eV/Å, net of any in the perfect cell, on an atom, so that state might gain up to some tenths of an eV by relaxing.", "HSE06 often makes so wide a gap too narrow, by a few tenths of an eV or, in the widest, by over 2 eV, so levels may lie further from one edge or both than is given, and one just inside the true gap may be missed."], "on_the_method": {"known_error": "Only two deep acceptors' levels were checked, which were 0.06 and 0.13 eV deeper than measured."}}, "run_times": {"this_property": ["Our DFT code, r²SCAN single point, 2 runs (20 atoms): 14 s (24 k-points) and 35 s (72 k-points) on 4 vCPUs (AMD EPYC).", "Our DFT code, r²SCAN single point with band energies, 2 runs (20 atoms, 24 k-points): 12 s (bands at 24 k-points) and 25 s (bands at 35 k-points) on 16 vCPUs (AMD EPYC).", "Our DFT code, HSE06 single point (20 atoms, 32 k-points): 1.7 min on 32 vCPUs (Intel Xeon).", "Our DFT code, r²SCAN single point with band energies (20 atoms, 45 k-points, bands at 4 k-points): 16 s on 4 vCPUs (AMD EPYC).", "Our DFT code, r²SCAN DFPT Γ-point phonons, permittivity and Born charges with their ground state (20 atoms, 24 k-points, further k-points of its own for the field's response): 68 s on 16 vCPUs (AMD EPYC).", "pydefect, finite-size charge corrections, 12 runs: 2 to 4 s each on 4 vCPUs (AMD EPYC), summing to 34 s.", "Its runs, timed or not, include those on the perfect crystal, and the semilocal search for the defect's structures."]}}